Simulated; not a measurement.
{"formula": "BaSr3Cu2", "space_group": "C2/m", "property": "electric field gradients and quadrupole couplings", "method": {"name": "r²SCAN+rVV10", "program": "dft", "known_error": "In our tests on 74 crystals, none a known magnet or with a U, 83 quadrupole couplings lay typically 10% from the measured ones, but small ones can be far off, and in four salts with nearly degenerate d orbitals Fe's Mössbauer splittings were mostly 1.6 to 3 times too large."}, "notes": ["The gradients are for atoms at rest. Vzz is the tensor's principal value of largest size. A coupling is the size of eQVzz/h, for the isotope's tabulated quadrupole moment Q (Stone, IAEA, INDC(NDS)-0833, 2021). A site's number counts its element's sites in the structure's order.", "The gradients are those of the magnetic state, whose order, uneven filling of the orbitals or slight distortion can give a site a gradient or an asymmetry that the structure's symmetry forbids. Where it makes a site's atoms differ, the largest is given. An NQR line leaves out the hyperfine field of that order, which would split it.", "The remaining notes are on the crystal's structure and ground state.", "r²SCAN+rVV10 can give a metal moments that are too large, or that the real one lacks, and can choose the wrong order."], "caution": "Some of these results are doubtful; see the notes after them.", "structure": {"cell": {"a": 19.056, "b": 4.367, "c": 13.997, "beta": 125.8}, "sites": [["Ba", "4i", 0.1581, 0, 0.2546], ["Sr", "4i", 0.1566, 0, 0.7598], ["Sr", "4i", 0.4112, 0, 0.0569], ["Sr", "4i", 0.413, 0, 0.5526], ["Cu", "4i", 0.2388, 0, 0.03], ["Cu", "4i", 0.238, 0, 0.5288]], "relaxed_in": "r²SCAN+rVV10", "starting_structure": "a calculated one from the Alexandria database"}, "values": {"sites": {"Ba": {"Vzz_1e21_V_per_m2": -4.97, "asymmetry": 0.51, "isotope": "137Ba", "quadrupole_coupling_size_MHz": 28.3, "highest_NQR_line_MHz": 14.8}, "Sr1": {"Vzz_1e21_V_per_m2": 3.66, "asymmetry": 0.83, "isotope": "87Sr", "quadrupole_coupling_size_MHz": 27.0, "highest_NQR_line_MHz": 4.23}, "Sr2": {"Vzz_1e21_V_per_m2": null}, "Sr3": {"Vzz_1e21_V_per_m2": null}, "Cu1": {"Vzz_1e21_V_per_m2": -3.74, "asymmetry": 0.96, "Vzz_axis": "along b", "isotope": "63Cu", "quadrupole_coupling_size_MHz": 19.9, "highest_NQR_line_MHz": 11.4}, "Cu2": {"Vzz_1e21_V_per_m2": 4.16, "asymmetry": 0.83, "Vzz_axis": "at 83° to its shortest bond (to Cu)", "isotope": "63Cu", "quadrupole_coupling_size_MHz": 22.1, "highest_NQR_line_MHz": 12.3}}}, "ground_state": {"method": "r²SCAN+rVV10", "program": "dft", "energy_above_hull_meV_per_atom": 25, "magnetic_order": "ferromagnetic", "kind_of_order_is_decided_in_this_method": false}, "notes_on_the_results": {"notes": ["In 10²¹ V/m², Vzz comes out as −2.42 (asymmetry 0.70) at Sr2 and −2.57 (asymmetry 0.72) at Sr3. That isn't given as a value, since it changes much with the k-points.", "At Cu1, a coarser mesh of k-points changes the gradient by 7%.", "By Löwdin's projections, Cu1's d orbitals hold 9.78 electrons, and dxy + dx²−y² − (dxz + dyz)/2 − dz² is 0.00, with z along the axis of Vzz; Cu2's d orbitals hold 9.78 electrons, and dxy + dx²−y² − (dxz + dyz)/2 − dz² is 0.00, with z along the axis of Vzz. These counts move charge from anions to cations, so they compare only between sites with like neighbours, and to about 0.03 electron. A positive imbalance makes Vzz more positive, but uneven p orbitals, which aren't counted, often outweigh it.", "At Ba and Sr1, a coarser mesh of k-points may change the gradient by up to a quarter, or by 0.04 × 10²¹ V/m² where it is small.", "Where the asymmetry is near 1, Vzz's sign and axis say little.", "The remaining notes are on the crystal's structure and ground state.", "The magnetic order is undecided, since no order with opposed spins was tried."]}, "run_times": {"this_property": ["r²SCAN+rVV10 single point with electric field gradients (12 atoms, 450 k-points, spin-polarised): 9.3 min on 32 vCPUs (AMD EPYC).", "r²SCAN+rVV10 single point with electric field gradients (12 atoms, 216 k-points, spin-polarised): 7.2 min on 16 vCPUs (Intel Xeon).", "r²SCAN+rVV10 single point, 2 runs (12 atoms, 216 k-points, spin-polarised): 3.5 to 9.6 min each on 16 vCPUs.", "Together these used 10 vCPU-hours."]}}